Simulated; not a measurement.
{"formula": "CaFe5O7", "space_group": "Cmcm", "property": "effective masses", "method": {"name": "r²SCAN+U without spin–orbit coupling or phonons, as the bare bands' conductivity masses, averaged over each edge's carriers at 300 K", "program": "The DFT code and BoltzTraP2 26.3.1"}, "notes": ["A carrier's mass is the harmonic mean over directions.", "The distance to the next band is the least at one k-point, among the states within 0.1 eV of the edge.", "The masses are averaged over magnetic domains.", "The moments are held in their order, which a real crystal may have lost at 300 K. Another order, even of nearly the same energy, can halve or double a heavy mass.", "Values are capped at 50 mₑ. A heavier mass is only rough, and the interpolation's noise can make it far too light.", "These masses can depend strongly on the U, and with the same U two codes differed by a quarter in one of our tests. Real carriers in such a crystal may hop as small polarons, which are left out.", "The remaining notes are on the crystal's structure and ground state.", "In our tests on oxides, the gap in r²SCAN with a U missed measured ones by 0.5 eV on average, and was about as often too wide as too narrow.", "r²SCAN+U can choose the wrong magnetic order, or give one to a crystal that really has none."], "caution": "Some of these results are doubtful; see the notes after them.", "structure": {"cell": {"a": 3.066, "b": 9.988, "c": 18.232}, "sites": [["Ca", "4c", 0, 0.2266, 0.25], ["Fe", "4a", 0, 0, 0], ["Fe", "8f", 0, 0.2677, 0.5756], ["Fe", "8f", 0, 0.4743, 0.1561], ["O", "4c", 0, 0.5584, 0.25], ["O", "8f", 0, 0.0977, 0.0983], ["O", "8f", 0, 0.1723, 0.6654], ["O", "8f", 0, 0.3519, 0.0319]], "relaxed_in": "r²SCAN+U (U = 2.5 eV on Fe)", "starting_structure": "a calculated one from the Materials Project"}, "values": {"electron_mass_mₑ": 29, "electron_masses_by_direction_mₑ": {"along a": 17, "along b": 22, "along c": "over 50"}, "electron_density_of_states_mass_mₑ": 17, "effective_density_of_conduction_states_at_300_K_per_cm3": 1.8e+21, "distance_to_the_next_conduction_band_of_its_spin_eV": 0.0, "hole_mass_mₑ": 11, "hole_masses_by_direction_mₑ": {"along b": 6.1, "along a": 8.7, "along c": "over 50"}, "hole_density_of_states_mass_mₑ": 15, "effective_density_of_valence_states_at_300_K_per_cm3": 1.4e+21, "distance_to_the_next_valence_band_of_its_spin_eV": 0.0}, "ground_state": {"method": "r²SCAN+U", "program": "dft", "energy_above_hull_meV_per_atom": 25, "magnetic_order": "antiferromagnetic"}, "notes_on_the_results": {"notes": ["Electrons: 17.3 mₑ along a, 22.1 along b and 1200 along c, with a harmonic mean of 28.9. Their density-of-states mass, with all bands and valleys, is 17.3 mₑ. Two bands of one spin meet at the edge.", "Holes: 6.07 mₑ along b, 8.70 along a and 400 along c, with a harmonic mean of 10.6. Their density-of-states mass, with all bands and valleys, is 14.6 mₑ. Four bands of one spin meet at the edge.", "The magnetic cell is twice as large as the crystal's primitive cell. That folds the bands, so the next band can be the same one, brought from another wavevector.", "The remaining notes are on the crystal's structure and ground state.", "Another structure of this formula, one from the Materials Project in space group P2_1/m, lies 17 meV per atom below the crystal.", "The lowest calculated mixture of competing phases rests on the fitted energy of Fe, with which that metal's compounds are usually off by 0.1 eV for each of its atoms, and seldom by over 0.3. Alloys and other metal-rich compounds of Fe are left out in r²SCAN+U, and one of them might lower the mixture.", "In its magnetic order, a distortion shifts atoms by up to 0.01 Å, which is averaged out in the structure that is given."], "on_the_method": {"known_error": "We have no test on magnets or on bands as narrow as its electrons' and holes', whose masses depend strongly on the functional and the U, and whose real carriers often hop as small polarons."}}, "run_times": {"this_property": ["r²SCAN+U single point with band energies, 7 runs (52 atoms, 84 k-points, spin-polarised): from 57 s (bands at 1 k-point) to 4.4 min (bands at 160 k-points) on 16 vCPUs (AMD EPYC), summing to 21 min.", "BoltzTraP2, band interpolation and Boltzmann transport (52 atoms, 36 bands, 109 irreducible k-points): 9 s on 4 vCPUs (AMD EPYC).", "Together these used 5.5 vCPU-hours."]}}